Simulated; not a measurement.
{"material": "MoPt₂Si₃ on InGaP₂(110)", "family": "metallic compounds on III–V and II–VI semiconductors", "design": {"semiconductor": "InGaP2", "face": "(110)", "contact": "MoPt2Si3"}, "name": "MoPt₂Si₃ on InGaP₂(110)", "semiconductor": "InGaP2", "semiconductor_face": "(110)", "contact": "MoPt2Si3", "contact_structure": "relaxed from COD 1563776", "contact_space_group": "Pmc2_1", "spin": "none, so any magnetic order is left out", "terminating_element": null, "segregated_element": null, "method": "Periodic cells of alternating semiconductor and contact, each with two interfaces and its own orientation of the contact, which takes the strain. The learned potential PET-MAD chose each cell's endings and arrangement. Our DFT code then relaxed all but the semiconductor's middle in r²SCAN (PAW, 480 eV). A barrier joins r²SCAN's Fermi level to the bulk's HSE06 band edges through the electrostatic potential in that middle, with spin–orbit coupling in the valence edge. It and the interface energy are means of the cell's two interfaces. The interface energy is against the bulk semiconductor and the strained contact, whose strain energy is the learned potential's, at the chemical potentials given, which are in the middle of any range that is left free, and against the pure element for any added atoms. That with no reservoir has each cell at the potentials that favour it least, of those that the two crystals allow with the difference between the two mixed elements held as given. A relaxation has settled once its forces are under 0.12 eV/Å and the next step promises under 0.03 eV, or once they are under 0.35 eV/Å and two steps have gained under 0.03 eV.", "check_against_measurements": {"summary": "This method failed its comparison with measurements on such contacts. Against 47 published barriers of cleanly laid contacts on III–V crystals, nearly all pure metals and two on an antimony-covered face, it was 0.30 eV off (root mean square), and 0.19 eV too low on average. The difference between two contacts on one crystal was 0.22 eV off, which is worse than the 0.17 eV of predicting none, though the difference between two semiconductors under one metal did beat that. These compounds, the ordered alloys and interface energies are unchecked. So these values are this method's, and aren't known to be a real contact's.", "properties": {}}, "notes": ["every interface is clean and at 0 K; the search lets the outer 3 to 4 Å of each crystal mix, which for a reactive metal can take up most or all of the contact, as that may be only 11 Å thick", "the search is short and can miss the lowest arrangement, and the barriers have no image lowering or band bending", "the k-mesh is shifted to leave out the zone's centre, so states at a band's very edge aren't sampled; a negative barrier means that the Fermi level lies in the band, and its size is rough", "VASP supplied the band edges' small steps from the k-mesh to the true extrema, and the spin–orbit shift", "the two mixed elements' chemical potentials differ as the energies of formation of InP and GaP do, or as nearly as the contact allows", "InGaP₂ is an ordered crystal, which stands for the alloy with equal parts"], "electron_barrier_eV": 0.96, "hole_barrier_eV": 0.77, "hse06_band_gap_eV": 1.73, "interface_energy_J_per_m2": 0.9, "interface_energy_with_no_reservoir_J_per_m2": 2.08, "values_are": "means over the cells", "cells_without_a_result": 0, "barrier_standard_error_eV": 0.12, "barrier_standard_error_is": "from these cells' scatter", "chemical_potentials_against_the_elements_eV": {"In": -0.35, "Ga": -0.64, "P": -0.35, "Mo": -1.29, "Pt": -0.65, "Si": -0.43}, "cells": [{"contact_face": "(010)", "contact_strains_percent": [2.8, -3.4], "area_angstrom2": 114.3, "formula": "Ga30In35Mo12P65Pt43Si52", "electron_barrier_eV": 1.19, "hole_barrier_eV": 0.54, "interface_energy_J_per_m2": 0.84, "rough_electron_barriers_at_the_semiconductors_upper_and_lower_faces_from_the_field_in_its_middle_eV": [1.1, 1.28], "k_mesh": [4, 2, 1], "largest_force_eV_per_angstrom": 0.096, "relaxation_settled": true, "thickest_mixed_layer_angstrom": 0.1, "contact_atoms": 107, "contact_atoms_over_3.6_angstrom_from_the_semiconductors": 76, "structure_from_the_learned_potential": {"lattice_angstrom": [[4.002, 5.714, 0.0], [-12.006, 11.427, 0.0], [-0.315, 2.874, 40.675]], "species": ["Pt", "Pt", "Pt", "Pt", "Pt", "Pt", "Pt", "Pt", "Pt", "Pt", "Pt", "Pt", "Si", "Si", "Si", "Si", "Si", "Si", "Si", "Si", "Si", "Si", "Pt", "Pt", "Pt", "Si", "Pt", "Pt", "Pt", "Pt", "In", "Si", "P", "In", "In", "In", "P", "In", "P", "P", "P", "P", "P", "P", "Ga", "P", "P", "Ga", "Ga", "Ga", "Ga", "In", "In", "In", "In", "In", "P", "P", "P", "P", "P", "Ga", "P", "Ga", "P", "Ga", "P", "Ga", "P", "Ga", "P", "P", "In", "P", "In", "P", "In", "P", "In", "P", "In", "Ga", "P", "Ga", "P", "Ga", "P", "Ga", "P", "Ga", "P", "P", "In", "P", "In", "P", "In", "P", "In", "P", "In", "Ga", "P", "Ga", "P", "Ga", "P", "Ga", "P", "Ga", "P", "P", "In", "P", "In", "P", "In", "P", "In", "P", "In", "Ga", "P", "Ga", "P", "Ga", "P", "Ga", "P", "Ga", "P", "P", "P", "P", "P", "P", "In", "In", "In", "In", "In", "Ga", "Ga", "Ga", "P", "Ga", "Ga", "P", "P", "P", "P", "P", "P", "P", "In", "P", "In", "P", "In", "In", "In", "Si", "Si", "Si", "Pt", "Pt", "Pt", "Pt", "Pt", "Pt", "Pt", "Si", "Pt", "Pt", "Pt", "Pt", "Pt", "Si", "Si", "Si", "Si", "Si", "Si", "Si", "Si", "Si", "Si", "Si", "Si", "Pt", "Pt", "Pt", "Pt", "Pt", "Pt", "Mo", "Mo", "Mo", "Mo", "Mo", "Mo", "Si", "Si", "Si", "Si", "Si", "Si", "Si", "Si", "Si", "Si", "Si", "Si", "Mo", "Mo", "Mo", "Mo", "Mo", "Mo", "Pt", "Pt", "Pt", "Pt", "Pt", "Pt", "Si", "Si", "Si", "Si", "Si", "Si", "Si", "Si", "Si", "Si", "Si", "Si"], "cartesian_positions_angstrom": [[0.752, 1.947, -17.226], [-4.612, 13.284, -17.169], [2.742, 4.861, -17.117], [-3.944, 4.799, -17.156], [-2.162, 7.415, -17.149], [-6.687, 10.32, -17.102], [0.269, 6.214, -16.524], [-1.741, 3.125, -16.449], [-4.224, 9.096, -16.469], [-7.026, 14.571, -16.461], [-2.363, 11.676, -16.461], [-8.803, 11.968, -16.409], [0.826, 3.942, -15.842], [-1.678, 9.423, -15.85], [-8.742, 9.584, -15.668], [3.246, 6.727, -15.614], [-6.418, 12.357, -15.651], [-4.145, 6.817, -15.617], [-8.668, 15.217, -14.895], [-5.859, 9.706, -14.856], [-3.758, 12.567, -14.836], [-1.466, 6.913, -14.772], [-10.342, 13.579, -14.5], [0.014, 8.713, -14.341], [-0.393, 4.945, -14.071], [-9.428, 11.442, -13.955], [-7.868, 17.087, -13.683], [-7.682, 8.804, -13.593], [-5.484, 11.646, -13.568], [-3.356, 6.182, -13.534], [1.609, 6.668, -13.021], [-2.253, 3.882, -12.817], [-7.702, 10.988, -12.476], [-5.378, 7.852, -12.365], [-1.946, 8.84, -12.316], [-5.896, 14.028, -12.078], [-4.15, 10.185, -12.032], [-10.127, 14.158, -11.971], [-7.937, 15.583, -11.864], [-0.252, 4.202, -11.777], [-3.972, 4.746, -11.729], [1.958, 6.895, -10.275], [-1.964, 7.22, -10.13], [-5.994, 6.987, -10.006], [-7.974, 11.53, -10.064], [-10.073, 12.65, -9.969], [-5.913, 12.725, -9.901], [-8.061, 17.009, -9.963], [-3.97, 11.327, -9.95], [-0.096, 5.739, -9.943], [-3.914, 5.89, -9.71], [-1.991, 2.737, -8.168], [-6.022, 8.582, -8.04], [-10.039, 14.271, -8.016], [-1.95, 8.603, -8.013], [-5.983, 14.321, -7.976], [-7.997, 10.161, -8.052], [-0.051, 4.382, -7.991], [-3.987, 10.08, -7.941], [-8.027, 15.795, -7.936], [-3.921, 4.388, -7.92], [-8.004, 11.427, -6.003], [-6.003, 12.735, -6.003], [-4.002, 5.714, -6.003], [-2.001, 7.021, -6.003], [-4.002, 11.427, -6.003], [-6.003, 7.021, -6.003], [4.002, 5.714, -6.003], [-10.005, 12.735, -6.003], [0.0, 5.714, -6.003], [2.001, 7.021, -6.003], [-8.004, 10.119, -4.002], [-6.003, 14.284, -4.002], [-4.002, 4.406, -4.002], [-2.001, 8.57, -4.002], [-4.002, 10.119, -4.002], [-6.003, 8.57, -4.002], [-8.004, 15.833, -4.002], [2.001, 2.857, -4.002], [0.0, 4.406, -4.002], [-2.001, 2.857, -4.002], [-8.004, 11.427, -2.001], [-6.003, 12.735, -2.001], [-4.002, 5.714, -2.001], [-2.001, 7.021, -2.001], [-4.002, 11.427, -2.001], [-6.003, 7.021, -2.001], [4.002, 5.714, -2.001], [-10.005, 12.735, -2.001], [0.0, 5.714, -2.001], [2.001, 7.021, -2.001], [-8.004, 10.119, 0.0], [-6.003, 14.284, 0.0], [-4.002, 4.406, 0.0], [-2.001, 8.57, 0.0], [-4.002, 10.119, 0.0], [-6.003, 8.57, 0.0], [-8.004, 15.833, 0.0], [2.001, 2.857, 0.0], [0.0, 4.406, 0.0], [-2.001, 2.857, 0.0], [-8.004, 11.427, 2.001], [-6.003, 12.735, 2.001], [-4.002, 5.714, 2.001], [-2.001, 7.021, 2.001], [-4.002, 11.427, 2.001], [-6.003, 7.021, 2.001], [4.002, 5.714, 2.001], [-10.005, 12.735, 2.001], [0.0, 5.714, 2.001], [2.001, 7.021, 2.001], [-8.004, 10.119, 4.002], [-6.003, 14.284, 4.002], [-4.002, 4.406, 4.002], [-2.001, 8.57, 4.002], [-4.002, 10.119, 4.002], [-6.003, 8.57, 4.002], [-8.004, 15.833, 4.002], [2.001, 2.857, 4.002], [0.0, 4.406, 4.002], [-2.001, 2.857, 4.002], [-8.004, 11.427, 6.003], [-6.003, 12.735, 6.003], [-4.002, 5.714, 6.003], [-2.001, 7.021, 6.003], [-4.002, 11.427, 6.003], [-6.003, 7.021, 6.003], [4.002, 5.714, 6.003], [-10.005, 12.735, 6.003], [0.0, 5.714, 6.003], [2.001, 7.021, 6.003], [-8.012, 15.762, 7.914], [-4.024, 4.403, 7.939], [-8.004, 10.111, 7.96], [-0.019, 4.386, 7.988], [-3.976, 10.123, 8.014], [-2.03, 2.869, 7.988], [-5.984, 8.583, 8.023], [-5.987, 14.252, 8.025], [-10.039, 14.241, 8.09], [-1.997, 8.519, 8.111], [-8.068, 17.11, 9.831], [-3.969, 5.733, 9.884], [-8.028, 11.464, 9.9], [1.954, 6.956, 9.908], [-0.016, 5.624, 10.027], [-3.921, 11.398, 10.045], [-5.961, 7.031, 10.03], [-5.977, 12.712, 10.046], [-10.069, 12.659, 10.124], [-1.984, 7.004, 10.194], [-8.416, 15.684, 11.633], [-4.04, 4.186, 11.632], [-7.965, 9.976, 11.74], [-1.989, 2.734, 11.926], [0.002, 4.273, 11.986], [-6.294, 14.36, 11.976], [-3.771, 10.076, 12.05], [-5.791, 8.43, 12.154], [-10.292, 13.818, 12.46], [-1.875, 8.121, 12.626], [-7.116, 11.144, 13.466], [-3.784, 5.18, 13.596], [3.156, 5.238, 13.613], [-4.823, 11.38, 13.73], [-9.083, 10.068, 14.308], [0.481, 4.889, 14.282], [-4.39, 7.408, 14.286], [2.355, 7.44, 14.373], [-2.326, 10.579, 14.357], [-6.766, 13.299, 14.416], [-4.34, 13.389, 14.731], [-1.93, 6.23, 14.723], [-11.078, 12.089, 14.769], [-6.493, 9.146, 14.9], [-9.287, 14.663, 14.887], [-0.049, 8.921, 14.889], [-1.388, 3.848, 15.532], [-8.759, 12.339, 15.618], [-4.115, 9.534, 15.652], [-6.953, 15.348, 15.715], [0.595, 6.688, 15.773], [-5.996, 6.652, 15.813], [1.165, 4.271, 16.545], [-1.464, 9.923, 16.547], [-3.419, 7.096, 16.538], [-8.134, 9.97, 16.624], [-0.715, 1.396, 16.591], [-6.181, 12.82, 16.705], [-8.393, 16.19, 17.34], [-10.283, 13.377, 17.296], [-2.903, 4.788, 17.205], [-7.729, 7.556, 17.211], [-1.015, 7.59, 17.292], [-5.623, 10.518, 17.302], [-6.009, 14.793, 18.265], [-8.016, 11.874, 18.231], [-0.634, 3.338, 18.214], [-5.303, 6.177, 18.189], [1.358, 6.209, 18.231], [-3.332, 9.02, 18.18], [-8.516, 14.237, 18.713], [-10.578, 11.451, 18.627], [0.803, 8.58, 18.583], [-3.839, 11.366, 18.681], [-1.177, 5.673, 18.67], [-5.872, 8.539, 18.607], [-6.19, 12.812, 19.763], [-8.219, 9.984, 19.829], [-0.849, 1.438, 19.795], [-1.518, 9.952, 19.748], [1.14, 4.283, 19.794], [-3.532, 7.111, 19.772], [-7.652, 7.615, 20.188], [-5.669, 10.445, 20.23], [-10.322, 13.336, 20.254], [-2.99, 4.755, 20.208], [-8.325, 16.195, 20.23], [-0.987, 7.601, 20.236], [-6.016, 14.734, 21.167], [-7.966, 11.914, 21.168], [-0.621, 3.351, 21.18], [-5.33, 6.153, 21.148], [1.368, 6.251, 21.146], [-3.317, 9.052, 21.095], [-8.494, 14.25, 21.877], [-10.481, 11.377, 21.829], [0.836, 8.568, 21.852], [-3.832, 11.384, 21.804], [-1.178, 5.663, 21.859], [-5.807, 8.486, 21.815], [-4.405, 13.811, 22.617], [-6.396, 10.906, 22.748], [0.97, 2.406, 22.799], [-3.754, 5.266, 22.687], [2.908, 5.251, 22.649], [-1.81, 8.026, 22.741]]}, "structure_relaxed_in_r2scan": {"lattice_angstrom": [[4.002, 5.714, 0.0], [-12.006, 11.427, 0.0], [-0.323, 2.97, 40.657]], "species": ["Pt", "Pt", "Pt", "Pt", "Pt", "Pt", "Pt", "Pt", "Pt", "Pt", "Pt", "Pt", "Si", "Si", "Si", "Si", "Si", "Si", "Si", "Si", "Si", "Si", "Pt", "Pt", "Pt", "Si", "Pt", "Pt", "Pt", "Pt", "In", "Si", "P", "In", "In", "In", "P", "In", "P", "P", "P", "P", "P", "P", "Ga", "P", "P", "Ga", "Ga", "Ga", "Ga", "In", "In", "In", "In", "In", "P", "P", "P", "P", "P", "Ga", "P", "Ga", "P", "Ga", "P", "Ga", "P", "Ga", "P", "P", "In", "P", "In", "P", "In", "P", "In", "P", "In", "Ga", "P", "Ga", "P", "Ga", "P", "Ga", "P", "Ga", "P", "P", "In", "P", "In", "P", "In", "P", "In", "P", "In", "Ga", "P", "Ga", "P", "Ga", "P", "Ga", "P", "Ga", "P", "P", "In", "P", "In", "P", "In", "P", "In", "P", "In", "Ga", "P", "Ga", "P", "Ga", "P", "Ga", "P", "Ga", "P", "P", "P", "P", "P", "P", "In", "In", "In", "In", "In", "Ga", "Ga", "Ga", "P", "Ga", "Ga", "P", "P", "P", "P", "P", "P", "P", "In", "P", "In", "P", "In", "In", "In", "Si", "Si", "Si", "Pt", "Pt", "Pt", "Pt", "Pt", "Pt", "Pt", "Si", "Pt", "Pt", "Pt", "Pt", "Pt", "Si", "Si", "Si", "Si", "Si", "Si", "Si", "Si", "Si", "Si", "Si", "Si", "Pt", "Pt", "Pt", "Pt", "Pt", "Pt", "Mo", "Mo", "Mo", "Mo", "Mo", "Mo", "Si", "Si", "Si", "Si", "Si", "Si", "Si", "Si", "Si", "Si", "Si", "Si", "Mo", "Mo", "Mo", "Mo", "Mo", "Mo", "Pt", "Pt", "Pt", "Pt", "Pt", "Pt", "Si", "Si", "Si", "Si", "Si", "Si", "Si", "Si", "Si", "Si", "Si", "Si"], "cartesian_positions_angstrom": [[0.74, 1.917, -17.202], [-4.572, 13.351, -17.108], [2.796, 4.922, -17.043], [-3.905, 4.854, -17.134], [-2.139, 7.409, -17.092], [-6.708, 10.303, -17.045], [0.3, 6.177, -16.542], [-1.725, 3.136, -16.438], [-4.252, 9.068, -16.458], [-7.026, 14.573, -16.472], [-2.357, 11.696, -16.417], [-8.759, 12.014, -16.397], [0.92, 3.918, -15.842], [-1.634, 9.44, -15.851], [-8.814, 9.652, -15.621], [3.259, 6.783, -15.529], [-6.378, 12.348, -15.657], [-4.169, 6.821, -15.566], [-8.602, 15.212, -14.838], [-5.83, 9.698, -14.81], [-3.729, 12.6, -14.78], [-1.454, 6.832, -14.775], [-10.28, 13.524, -14.538], [0.112, 8.564, -14.467], [-0.334, 4.878, -14.059], [-9.36, 11.404, -13.862], [-7.833, 17.078, -13.619], [-7.693, 8.862, -13.589], [-5.459, 11.648, -13.575], [-3.342, 6.291, -13.458], [1.6, 6.612, -12.979], [-2.322, 3.89, -12.903], [-7.647, 11.014, -12.407], [-5.444, 7.912, -12.286], [-1.963, 8.814, -12.418], [-5.903, 13.956, -12.072], [-4.148, 10.19, -12.02], [-10.192, 14.15, -11.988], [-7.953, 15.518, -11.838], [-0.36, 4.153, -11.751], [-4.053, 4.762, -11.778], [1.951, 6.854, -10.252], [-1.974, 7.23, -10.152], [-6.011, 6.979, -9.969], [-7.968, 11.541, -10.033], [-10.087, 12.643, -9.975], [-5.918, 12.726, -9.859], [-8.057, 16.987, -9.956], [-3.98, 11.321, -9.934], [-0.127, 5.729, -9.946], [-3.922, 5.881, -9.747], [-2.004, 2.732, -8.162], [-6.029, 8.584, -8.02], [-10.057, 14.262, -8.022], [-1.952, 8.598, -8.021], [-5.979, 14.33, -7.95], [-7.998, 10.165, -8.044], [-0.063, 4.377, -7.991], [-3.989, 10.073, -7.939], [-8.038, 15.78, -7.935], [-3.923, 4.391, -7.939], [-8.004, 11.427, -6.003], [-6.003, 12.735, -6.003], [-4.002, 5.714, -6.003], [-2.001, 7.021, -6.003], [-4.002, 11.427, -6.003], [-6.003, 7.021, -6.003], [4.002, 5.714, -6.003], [-10.005, 12.735, -6.003], [0.0, 5.714, -6.003], [2.001, 7.021, -6.003], [-8.004, 10.119, -4.002], [-6.003, 14.284, -4.002], [-4.002, 4.406, -4.002], [-2.001, 8.57, -4.002], [-4.002, 10.119, -4.002], [-6.003, 8.57, -4.002], [-8.004, 15.833, -4.002], [2.001, 2.857, -4.002], [0.0, 4.406, -4.002], [-2.001, 2.857, -4.002], [-8.004, 11.427, -2.001], [-6.003, 12.735, -2.001], [-4.002, 5.714, -2.001], [-2.001, 7.021, -2.001], [-4.002, 11.427, -2.001], [-6.003, 7.021, -2.001], [4.002, 5.714, -2.001], [-10.005, 12.735, -2.001], [0.0, 5.714, -2.001], [2.001, 7.021, -2.001], [-8.004, 10.119, 0.0], [-6.003, 14.284, 0.0], [-4.002, 4.406, 0.0], [-2.001, 8.57, 0.0], [-4.002, 10.119, 0.0], [-6.003, 8.57, 0.0], [-8.004, 15.833, 0.0], [2.001, 2.857, 0.0], [0.0, 4.406, 0.0], [-2.001, 2.857, 0.0], [-8.004, 11.427, 2.001], [-6.003, 12.735, 2.001], [-4.002, 5.714, 2.001], [-2.001, 7.021, 2.001], [-4.002, 11.427, 2.001], [-6.003, 7.021, 2.001], [4.002, 5.714, 2.001], [-10.005, 12.735, 2.001], [0.0, 5.714, 2.001], [2.001, 7.021, 2.001], [-8.004, 10.119, 4.002], [-6.003, 14.284, 4.002], [-4.002, 4.406, 4.002], [-2.001, 8.57, 4.002], [-4.002, 10.119, 4.002], [-6.003, 8.57, 4.002], [-8.004, 15.833, 4.002], [2.001, 2.857, 4.002], [0.0, 4.406, 4.002], [-2.001, 2.857, 4.002], [-8.004, 11.427, 6.003], [-6.003, 12.735, 6.003], [-4.002, 5.714, 6.003], [-2.001, 7.021, 6.003], [-4.002, 11.427, 6.003], [-6.003, 7.021, 6.003], [4.002, 5.714, 6.003], [-10.005, 12.735, 6.003], [0.0, 5.714, 6.003], [2.001, 7.021, 6.003], [-8.007, 15.755, 7.913], [-4.021, 4.406, 7.953], [-7.986, 10.103, 7.948], [-0.033, 4.374, 7.996], [-3.98, 10.102, 8.016], [-2.042, 2.848, 8.003], [-5.986, 8.555, 8.041], [-5.973, 14.255, 8.016], [-10.043, 14.248, 8.068], [-1.991, 8.517, 8.104], [-8.049, 17.092, 9.826], [-3.972, 5.747, 9.889], [-7.983, 11.476, 9.856], [1.941, 6.901, 9.921], [-0.056, 5.596, 10.034], [-3.937, 11.36, 10.039], [-5.983, 7.014, 10.078], [-5.952, 12.731, 10.045], [-10.044, 12.64, 10.062], [-1.982, 7.022, 10.204], [-8.308, 15.687, 11.664], [-4.016, 4.222, 11.66], [-7.944, 10.06, 11.732], [-2.023, 2.712, 11.906], [-0.009, 4.212, 11.997], [-6.149, 14.384, 11.995], [-3.822, 10.057, 12.083], [-5.898, 8.434, 12.21], [-10.195, 13.876, 12.323], [-1.818, 8.185, 12.611], [-7.138, 11.167, 13.522], [-3.824, 5.25, 13.622], [3.129, 5.288, 13.591], [-4.816, 11.468, 13.687], [-9.054, 10.116, 14.574], [0.415, 4.897, 14.292], [-4.387, 7.492, 14.36], [2.358, 7.447, 14.409], [-2.338, 10.646, 14.37], [-6.755, 13.344, 14.457], [-4.337, 13.418, 14.816], [-1.958, 6.309, 14.743], [-11.08, 12.119, 14.823], [-6.488, 9.185, 14.912], [-9.395, 14.64, 14.831], [0.005, 8.987, 14.944], [-1.449, 3.894, 15.554], [-8.742, 12.383, 15.659], [-4.099, 9.591, 15.662], [-7.254, 15.507, 15.436], [0.515, 6.714, 15.743], [-6.031, 6.708, 15.833], [1.183, 4.348, 16.548], [-1.428, 10.011, 16.569], [-3.355, 7.191, 16.594], [-8.012, 10.031, 16.769], [-0.659, 1.507, 16.626], [-6.175, 12.895, 16.773], [-8.358, 16.288, 17.303], [-10.276, 13.441, 17.302], [-2.917, 4.869, 17.222], [-7.731, 7.65, 17.247], [-0.995, 7.709, 17.298], [-5.613, 10.597, 17.311], [-6.007, 14.848, 18.346], [-7.981, 11.978, 18.299], [-0.621, 3.433, 18.241], [-5.303, 6.257, 18.196], [1.37, 6.299, 18.217], [-3.31, 9.117, 18.219], [-8.511, 14.357, 18.681], [-10.561, 11.51, 18.637], [0.835, 8.664, 18.622], [-3.83, 11.457, 18.692], [-1.175, 5.782, 18.657], [-5.86, 8.624, 18.639], [-6.212, 12.923, 19.869], [-8.226, 10.075, 19.865], [-0.844, 1.519, 19.805], [-1.514, 10.059, 19.79], [1.145, 4.389, 19.809], [-3.562, 7.219, 19.829], [-7.681, 7.706, 20.198], [-5.67, 10.548, 20.252], [-10.306, 13.433, 20.238], [-2.974, 4.86, 20.215], [-8.318, 16.277, 20.23], [-0.981, 7.704, 20.22], [-6.002, 14.842, 21.241], [-7.988, 11.999, 21.214], [-0.619, 3.44, 21.193], [-5.344, 6.25, 21.185], [1.371, 6.345, 21.169], [-3.301, 9.164, 21.128], [-8.454, 14.335, 21.865], [-10.457, 11.473, 21.824], [0.892, 8.652, 21.828], [-3.811, 11.479, 21.816], [-1.132, 5.766, 21.831], [-5.797, 8.576, 21.826], [-4.378, 13.899, 22.661], [-6.395, 10.987, 22.772], [0.995, 2.497, 22.8], [-3.746, 5.372, 22.698], [2.926, 5.349, 22.634], [-1.787, 8.113, 22.738]]}}, {"contact_face": "(010)", "contact_strains_percent": [2.8, -3.4], "area_angstrom2": 114.3, "formula": "Ga30In35Mo12P65Pt43Si49", "electron_barrier_eV": 0.91, "hole_barrier_eV": 0.82, "interface_energy_J_per_m2": 0.95, "rough_electron_barriers_at_the_semiconductors_upper_and_lower_faces_from_the_field_in_its_middle_eV": [0.83, 1.0], "k_mesh": [4, 2, 1], "largest_force_eV_per_angstrom": 0.077, "relaxation_settled": true, "thickest_mixed_layer_angstrom": 0.0, "contact_atoms": 104, "contact_atoms_over_3.6_angstrom_from_the_semiconductors": 72, "structure_from_the_learned_potential": {"lattice_angstrom": [[4.002, 5.714, 0.0], [-12.006, 11.427, 0.0], [-4.666, 2.63, 40.055]], "species": ["Pt", "Pt", "Pt", "Pt", "Pt", "Pt", "Pt", "Pt", "Pt", "Pt", "Pt", "Pt", "Si", "Si", "Si", "Si", "Si", "Si", "Si", "Si", "Si", "Pt", "Pt", "Pt", "Pt", "Pt", "Si", "Pt", "Si", "Si", "Pt", "In", "In", "In", "P", "P", "In", "P", "P", "In", "P", "P", "P", "P", "P", "Ga", "P", "Ga", "Ga", "Ga", "Ga", "In", "In", "In", "In", "In", "P", "P", "P", "P", "P", "Ga", "P", "Ga", "P", "Ga", "P", "Ga", "P", "Ga", "P", "P", "In", "P", "In", "P", "In", "P", "In", "P", "In", "Ga", "P", "Ga", "P", "Ga", "P", "Ga", "P", "Ga", "P", "P", "In", "P", "In", "P", "In", "P", "In", "P", "In", "Ga", "P", "Ga", "P", "Ga", "P", "Ga", "P", "Ga", "P", "P", "In", "P", "In", "P", "In", "P", "In", "P", "In", "Ga", "P", "Ga", "P", "Ga", "P", "Ga", "P", "Ga", "P", "P", "P", "P", "P", "In", "In", "In", "In", "P", "In", "P", "Ga", "Ga", "Ga", "P", "Ga", "P", "P", "P", "Ga", "P", "In", "In", "P", "P", "P", "In", "In", "In", "P", "Si", "Pt", "Pt", "Pt", "Pt", "Pt", "Pt", "Pt", "Pt", "Pt", "Pt", "Pt", "Pt", "Si", "Si", "Si", "Si", "Si", "Si", "Si", "Si", "Si", "Si", "Si", "Si", "Pt", "Pt", "Pt", "Pt", "Pt", "Pt", "Mo", "Mo", "Mo", "Mo", "Mo", "Mo", "Si", "Si", "Si", "Si", "Si", "Si", "Si", "Si", "Si", "Si", "Si", "Si", "Mo", "Mo", "Mo", "Mo", "Mo", "Mo", "Pt", "Pt", "Pt", "Pt", "Pt", "Pt", "Si", "Si", "Si", "Si", "Si", "Si", "Si", "Si", "Si", "Si", "Si", "Si"], "cartesian_positions_angstrom": [[3.45, 5.917, -17.054], [-5.788, 11.604, -17.016], [-3.234, 5.802, -16.983], [-1.218, 8.651, -16.974], [1.244, 2.797, -16.932], [-7.829, 8.879, -16.822], [-5.499, 7.388, -16.508], [0.915, 6.953, -16.501], [-1.029, 4.286, -16.451], [-8.325, 12.936, -16.429], [-6.628, 15.479, -16.466], [-3.607, 9.967, -16.217], [-8.94, 15.272, -15.729], [-1.485, 6.714, -15.519], [-10.445, 12.061, -15.532], [-3.567, 3.887, -15.496], [-5.979, 9.734, -15.491], [-4.289, 12.641, -15.421], [-9.022, 9.525, -14.774], [0.316, 3.246, -14.647], [2.398, 5.839, -14.628], [-3.482, 7.435, -14.419], [-6.364, 13.25, -14.438], [-1.933, 2.488, -14.396], [-2.412, 11.86, -14.218], [0.106, 5.625, -13.986], [-3.158, 9.729, -13.763], [-8.744, 11.657, -13.788], [-4.279, 5.264, -13.709], [-6.369, 11.051, -13.501], [0.369, 1.038, -13.53], [-1.41, 7.562, -12.563], [-6.097, 8.043, -12.359], [-9.795, 14.215, -12.194], [-4.63, 10.219, -12.132], [-7.951, 16.136, -12.111], [-6.118, 14.359, -12.039], [-7.993, 10.185, -11.962], [0.253, 4.548, -11.878], [-1.729, 2.988, -11.808], [-0.03, 9.814, -11.804], [-2.032, 6.925, -10.13], [-6.045, 6.904, -10.068], [-9.941, 12.786, -10.032], [-6.021, 12.803, -10.022], [-4.096, 11.414, -10.027], [2.067, 7.065, -9.921], [-7.956, 17.172, -9.984], [-4.04, 5.592, -9.953], [-7.987, 11.46, -9.936], [0.063, 5.768, -9.881], [-2.028, 8.515, -8.108], [-6.021, 8.508, -8.072], [-9.961, 14.292, -8.013], [-5.998, 14.312, -7.986], [-1.975, 2.902, -7.956], [-4.034, 10.085, -8.045], [-7.977, 10.111, -7.984], [-7.978, 15.859, -7.989], [0.042, 4.413, -7.951], [-4.031, 4.364, -7.943], [-8.004, 11.427, -6.003], [-6.003, 12.735, -6.003], [-4.002, 5.714, -6.003], [-2.001, 7.021, -6.003], [-4.002, 11.427, -6.003], [-6.003, 7.021, -6.003], [4.002, 5.714, -6.003], [-10.005, 12.735, -6.003], [0.0, 5.714, -6.003], [2.001, 7.021, -6.003], [-8.004, 10.119, -4.002], [-6.003, 14.284, -4.002], [-4.002, 4.406, -4.002], [-2.001, 8.57, -4.002], [-4.002, 10.119, -4.002], [-6.003, 8.57, -4.002], [-8.004, 15.833, -4.002], [2.001, 2.857, -4.002], [0.0, 4.406, -4.002], [-2.001, 2.857, -4.002], [-8.004, 11.427, -2.001], [-6.003, 12.735, -2.001], [-4.002, 5.714, -2.001], [-2.001, 7.021, -2.001], [-4.002, 11.427, -2.001], [-6.003, 7.021, -2.001], [4.002, 5.714, -2.001], [-10.005, 12.735, -2.001], [0.0, 5.714, -2.001], [2.001, 7.021, -2.001], [-8.004, 10.119, 0.0], [-6.003, 14.284, 0.0], [-4.002, 4.406, 0.0], [-2.001, 8.57, 0.0], [-4.002, 10.119, 0.0], [-6.003, 8.57, 0.0], [-8.004, 15.833, 0.0], [2.001, 2.857, 0.0], [0.0, 4.406, 0.0], [-2.001, 2.857, 0.0], [-8.004, 11.427, 2.001], [-6.003, 12.735, 2.001], [-4.002, 5.714, 2.001], [-2.001, 7.021, 2.001], [-4.002, 11.427, 2.001], [-6.003, 7.021, 2.001], [4.002, 5.714, 2.001], [-10.005, 12.735, 2.001], [0.0, 5.714, 2.001], [2.001, 7.021, 2.001], [-8.004, 10.119, 4.002], [-6.003, 14.284, 4.002], [-4.002, 4.406, 4.002], [-2.001, 8.57, 4.002], [-4.002, 10.119, 4.002], [-6.003, 8.57, 4.002], [-8.004, 15.833, 4.002], [2.001, 2.857, 4.002], [0.0, 4.406, 4.002], [-2.001, 2.857, 4.002], [-8.004, 11.427, 6.003], [-6.003, 12.735, 6.003], [-4.002, 5.714, 6.003], [-2.001, 7.021, 6.003], [-4.002, 11.427, 6.003], [-6.003, 7.021, 6.003], [4.002, 5.714, 6.003], [-10.005, 12.735, 6.003], [0.0, 5.714, 6.003], [2.001, 7.021, 6.003], [-4.035, 4.274, 7.906], [-8.009, 15.861, 7.947], [-7.99, 10.09, 7.984], [-3.998, 10.073, 7.982], [-10.037, 14.377, 7.938], [-6.007, 8.577, 7.945], [-6.027, 14.308, 8.003], [-1.94, 2.873, 8.043], [-0.001, 4.525, 8.173], [-2.037, 8.442, 8.122], [-9.899, 12.676, 9.787], [-4.066, 5.526, 9.864], [-7.958, 17.22, 9.864], [-4.131, 11.479, 9.869], [-6.043, 6.893, 9.81], [-7.893, 11.38, 9.963], [-6.033, 12.852, 10.055], [2.084, 7.148, 10.158], [-2.14, 6.92, 10.208], [0.06, 5.788, 10.397], [-7.79, 15.986, 11.837], [-6.228, 8.298, 11.844], [-9.273, 13.853, 11.852], [-0.354, 9.969, 11.908], [-4.321, 10.381, 12.018], [-7.812, 10.56, 12.335], [-3.29, 7.752, 12.425], [-1.338, 2.21, 12.555], [-6.289, 13.728, 12.535], [0.542, 5.044, 12.864], [-2.121, 10.832, 12.943], [-9.941, 10.676, 13.205], [-5.899, 11.308, 13.717], [3.394, 5.496, 13.873], [-1.159, 8.53, 13.868], [-3.413, 5.452, 13.864], [1.217, 2.868, 13.886], [-7.975, 8.526, 13.887], [-5.632, 7.03, 14.248], [-8.406, 12.753, 14.356], [0.972, 6.851, 14.372], [-1.058, 4.183, 14.397], [-3.64, 9.813, 14.508], [-10.837, 12.208, 15.14], [-1.57, 6.5, 15.148], [-4.207, 12.263, 15.216], [-8.906, 15.006, 15.267], [-6.169, 9.393, 15.247], [-3.414, 3.555, 15.297], [-6.817, 11.805, 15.993], [2.561, 6.036, 16.088], [-4.128, 6.065, 16.068], [-8.855, 8.963, 16.064], [-2.103, 8.912, 16.096], [0.502, 3.205, 16.169], [-9.315, 11.255, 16.731], [-7.266, 14.14, 16.741], [-2.61, 11.299, 16.752], [-4.657, 8.359, 16.757], [0.014, 5.525, 16.776], [-1.912, 2.64, 16.802], [-2.29, 6.983, 17.712], [2.377, 4.12, 17.742], [-0.288, 9.825, 17.71], [0.415, 1.259, 17.76], [-6.964, 9.875, 17.698], [-4.964, 12.712, 17.707], [0.247, 7.457, 18.128], [-7.06, 16.041, 18.145], [-1.769, 4.614, 18.136], [-9.055, 13.191, 18.124], [-4.42, 10.338, 18.079], [-6.467, 7.496, 18.136], [-2.097, 8.886, 19.301], [2.599, 6.064, 19.273], [-4.131, 6.052, 19.231], [0.621, 3.163, 19.336], [-6.744, 11.791, 19.268], [-8.754, 8.928, 19.289], [-4.652, 8.404, 19.668], [0.019, 5.519, 19.683], [-2.671, 11.255, 19.696], [-1.977, 2.683, 19.716], [-9.277, 11.312, 19.72], [-7.27, 14.144, 19.745], [-2.347, 6.92, 20.651], [2.444, 4.152, 20.654], [-0.304, 9.84, 20.62], [0.348, 1.26, 20.718], [-6.941, 9.851, 20.644], [-4.979, 12.703, 20.675], [0.164, 7.481, 21.273], [-7.084, 16.106, 21.359], [-1.825, 4.619, 21.328], [-9.051, 13.237, 21.386], [-4.489, 10.329, 21.312], [-6.513, 7.497, 21.298], [-3.99, 7.785, 22.092], [0.698, 4.916, 22.035], [-1.992, 10.712, 22.158], [-1.3, 2.182, 22.224], [-8.452, 10.838, 22.169], [-6.505, 13.64, 22.317]]}, "structure_relaxed_in_r2scan": {"lattice_angstrom": [[4.002, 5.714, 0.0], [-12.006, 11.427, 0.0], [-4.449, 2.687, 40.012]], "species": ["Pt", "Pt", "Pt", "Pt", "Pt", "Pt", "Pt", "Pt", "Pt", "Pt", "Pt", "Pt", "Si", "Si", "Si", "Si", "Si", "Si", "Si", "Si", "Si", "Pt", "Pt", "Pt", "Pt", "Pt", "Si", "Pt", "Si", "Si", "Pt", "In", "In", "In", "P", "P", "In", "P", "P", "In", "P", "P", "P", "P", "P", "Ga", "P", "Ga", "Ga", "Ga", "Ga", "In", "In", "In", "In", "In", "P", "P", "P", "P", "P", "Ga", "P", "Ga", "P", "Ga", "P", "Ga", "P", "Ga", "P", "P", "In", "P", "In", "P", "In", "P", "In", "P", "In", "Ga", "P", "Ga", "P", "Ga", "P", "Ga", "P", "Ga", "P", "P", "In", "P", "In", "P", "In", "P", "In", "P", "In", "Ga", "P", "Ga", "P", "Ga", "P", "Ga", "P", "Ga", "P", "P", "In", "P", "In", "P", "In", "P", "In", "P", "In", "Ga", "P", "Ga", "P", "Ga", "P", "Ga", "P", "Ga", "P", "P", "P", "P", "P", "In", "In", "In", "In", "P", "In", "P", "Ga", "Ga", "Ga", "P", "Ga", "P", "P", "P", "Ga", "P", "In", "In", "P", "P", "P", "In", "In", "In", "P", "Si", "Pt", "Pt", "Pt", "Pt", "Pt", "Pt", "Pt", "Pt", "Pt", "Pt", "Pt", "Pt", "Si", "Si", "Si", "Si", "Si", "Si", "Si", "Si", "Si", "Si", "Si", "Si", "Pt", "Pt", "Pt", "Pt", "Pt", "Pt", "Mo", "Mo", "Mo", "Mo", "Mo", "Mo", "Si", "Si", "Si", "Si", "Si", "Si", "Si", "Si", "Si", "Si", "Si", "Si", "Mo", "Mo", "Mo", "Mo", "Mo", "Mo", "Pt", "Pt", "Pt", "Pt", "Pt", "Pt", "Si", "Si", "Si", "Si", "Si", "Si", "Si", "Si", "Si", "Si", "Si", "Si"], "cartesian_positions_angstrom": [[3.243, 5.767, -17.054], [-5.994, 11.475, -16.972], [-3.435, 5.648, -16.98], [-1.376, 8.515, -16.956], [1.078, 2.638, -16.926], [-7.954, 8.819, -16.776], [-5.785, 7.11, -16.392], [0.753, 6.837, -16.5], [-1.179, 4.155, -16.432], [-8.477, 12.822, -16.407], [-6.734, 15.413, -16.506], [-3.822, 9.796, -16.224], [-9.079, 15.121, -15.724], [-1.597, 6.556, -15.577], [-10.601, 11.938, -15.509], [-3.748, 3.749, -15.491], [-6.164, 9.668, -15.422], [-4.453, 12.583, -15.482], [-9.193, 9.534, -14.763], [0.146, 3.096, -14.654], [2.229, 5.742, -14.679], [-3.631, 7.182, -14.537], [-6.528, 13.247, -14.467], [-2.102, 2.381, -14.389], [-2.845, 11.645, -14.031], [-0.052, 5.474, -13.983], [-3.398, 9.382, -13.822], [-8.925, 11.65, -13.731], [-4.603, 5.13, -13.765], [-6.532, 11.07, -13.469], [0.186, 0.904, -13.508], [-1.45, 7.473, -12.611], [-6.318, 8.038, -12.452], [-9.807, 14.067, -12.272], [-4.488, 10.704, -12.339], [-8.033, 16.078, -12.069], [-6.153, 14.357, -12.058], [-8.032, 10.203, -11.885], [0.21, 4.411, -11.884], [-1.827, 2.921, -11.809], [-0.126, 9.776, -11.845], [-2.047, 6.878, -10.147], [-6.006, 7.002, -10.1], [-9.955, 12.781, -10.003], [-6.022, 12.81, -10.019], [-4.051, 11.471, -10.017], [2.027, 7.001, -9.919], [-7.95, 17.154, -9.967], [-4.071, 5.575, -9.988], [-7.992, 11.472, -9.874], [0.025, 5.69, -9.911], [-2.026, 8.489, -8.123], [-5.994, 8.537, -8.054], [-9.975, 14.289, -8.004], [-5.997, 14.311, -7.986], [-2.002, 2.878, -7.975], [-4.001, 10.103, -8.053], [-7.974, 10.106, -7.957], [-7.986, 15.847, -7.98], [0.017, 4.389, -7.948], [-4.045, 4.363, -7.963], [-8.004, 11.427, -6.003], [-6.003, 12.735, -6.003], [-4.002, 5.714, -6.003], [-2.001, 7.021, -6.003], [-4.002, 11.427, -6.003], [-6.003, 7.021, -6.003], [4.002, 5.714, -6.003], [-10.005, 12.735, -6.003], [0.0, 5.714, -6.003], [2.001, 7.021, -6.003], [-8.004, 10.119, -4.002], [-6.003, 14.284, -4.002], [-4.002, 4.406, -4.002], [-2.001, 8.57, -4.002], [-4.002, 10.119, -4.002], [-6.003, 8.57, -4.002], [-8.004, 15.833, -4.002], [2.001, 2.857, -4.002], [0.0, 4.406, -4.002], [-2.001, 2.857, -4.002], [-8.004, 11.427, -2.001], [-6.003, 12.735, -2.001], [-4.002, 5.714, -2.001], [-2.001, 7.021, -2.001], [-4.002, 11.427, -2.001], [-6.003, 7.021, -2.001], [4.002, 5.714, -2.001], [-10.005, 12.735, -2.001], [0.0, 5.714, -2.001], [2.001, 7.021, -2.001], [-8.004, 10.119, 0.0], [-6.003, 14.284, 0.0], [-4.002, 4.406, 0.0], [-2.001, 8.57, 0.0], [-4.002, 10.119, 0.0], [-6.003, 8.57, 0.0], [-8.004, 15.833, 0.0], [2.001, 2.857, 0.0], [0.0, 4.406, 0.0], [-2.001, 2.857, 0.0], [-8.004, 11.427, 2.001], [-6.003, 12.735, 2.001], [-4.002, 5.714, 2.001], [-2.001, 7.021, 2.001], [-4.002, 11.427, 2.001], [-6.003, 7.021, 2.001], [4.002, 5.714, 2.001], [-10.005, 12.735, 2.001], [0.0, 5.714, 2.001], [2.001, 7.021, 2.001], [-8.004, 10.119, 4.002], [-6.003, 14.284, 4.002], [-4.002, 4.406, 4.002], [-2.001, 8.57, 4.002], [-4.002, 10.119, 4.002], [-6.003, 8.57, 4.002], [-8.004, 15.833, 4.002], [2.001, 2.857, 4.002], [0.0, 4.406, 4.002], [-2.001, 2.857, 4.002], [-8.004, 11.427, 6.003], [-6.003, 12.735, 6.003], [-4.002, 5.714, 6.003], [-2.001, 7.021, 6.003], [-4.002, 11.427, 6.003], [-6.003, 7.021, 6.003], [4.002, 5.714, 6.003], [-10.005, 12.735, 6.003], [0.0, 5.714, 6.003], [2.001, 7.021, 6.003], [-4.045, 4.277, 7.92], [-8.004, 15.866, 7.942], [-7.992, 10.089, 7.974], [-3.997, 10.076, 7.975], [-10.03, 14.374, 7.943], [-6.004, 8.577, 7.951], [-6.029, 14.311, 7.99], [-1.951, 2.866, 8.048], [-0.007, 4.513, 8.158], [-2.045, 8.432, 8.14], [-9.895, 12.699, 9.808], [-4.076, 5.512, 9.896], [-7.946, 17.219, 9.864], [-4.14, 11.483, 9.859], [-6.045, 6.901, 9.826], [-7.891, 11.401, 9.932], [-6.033, 12.867, 10.036], [2.072, 7.12, 10.147], [-2.158, 6.901, 10.233], [0.056, 5.758, 10.378], [-7.783, 16.003, 11.833], [-6.264, 8.273, 11.887], [-9.247, 13.892, 11.873], [-0.395, 9.912, 11.908], [-4.314, 10.431, 12.021], [-7.76, 10.517, 12.282], [-3.325, 7.76, 12.436], [-1.408, 2.129, 12.561], [-6.292, 13.71, 12.54], [0.508, 4.899, 12.77], [-2.145, 10.817, 12.946], [-9.874, 10.653, 13.15], [-5.9, 11.302, 13.705], [3.535, 5.521, 13.904], [-1.127, 8.441, 13.854], [-3.432, 5.408, 13.863], [1.212, 2.803, 13.911], [-8.028, 8.549, 13.949], [-5.658, 6.999, 14.256], [-8.39, 12.73, 14.341], [0.968, 6.67, 14.316], [-1.051, 4.133, 14.371], [-3.618, 9.734, 14.499], [-10.749, 12.173, 15.195], [-1.577, 6.433, 15.151], [-4.212, 12.243, 15.209], [-8.836, 14.983, 15.225], [-6.151, 9.375, 15.227], [-3.324, 3.428, 15.196], [-6.788, 11.749, 16.009], [2.595, 5.968, 16.077], [-4.11, 6.02, 16.066], [-8.914, 8.931, 16.14], [-2.098, 8.838, 16.082], [0.531, 3.127, 16.194], [-9.209, 11.24, 16.744], [-7.271, 14.028, 16.762], [-2.569, 11.246, 16.684], [-4.64, 8.298, 16.731], [0.05, 5.449, 16.741], [-1.875, 2.562, 16.758], [-2.26, 6.909, 17.68], [2.424, 4.069, 17.735], [-0.246, 9.754, 17.673], [0.452, 1.187, 17.789], [-6.909, 9.818, 17.711], [-4.93, 12.65, 17.722], [0.295, 7.383, 18.079], [-6.98, 15.962, 18.076], [-1.722, 4.533, 18.097], [-9.048, 13.146, 18.185], [-4.359, 10.267, 18.04], [-6.429, 7.432, 18.106], [-2.04, 8.812, 19.261], [2.648, 5.976, 19.279], [-4.066, 5.961, 19.232], [0.688, 3.084, 19.343], [-6.69, 11.711, 19.298], [-8.691, 8.848, 19.305], [-4.598, 8.326, 19.636], [0.081, 5.438, 19.623], [-2.597, 11.185, 19.663], [-1.916, 2.601, 19.681], [-9.24, 11.227, 19.732], [-7.222, 14.073, 19.742], [-2.271, 6.858, 20.626], [2.494, 4.092, 20.683], [-0.247, 9.75, 20.601], [0.409, 1.188, 20.725], [-6.903, 9.784, 20.673], [-4.912, 12.634, 20.686], [0.189, 7.398, 21.207], [-7.051, 16.026, 21.373], [-1.795, 4.548, 21.269], [-9.039, 13.166, 21.372], [-4.459, 10.275, 21.257], [-6.472, 7.434, 21.259], [-3.922, 7.696, 22.065], [0.713, 4.859, 22.004], [-1.936, 10.636, 22.117], [-1.284, 2.125, 22.18], [-8.504, 10.697, 22.2], [-6.511, 13.505, 22.281]]}}, {"contact_face": "(010)", "contact_strains_percent": [3.9, -4.3], "area_angstrom2": 114.3, "formula": "Ga30In35Mo24P66Pt60Si77", "electron_barrier_eV": 0.79, "hole_barrier_eV": 0.94, "interface_energy_J_per_m2": 0.91, "rough_electron_barriers_at_the_semiconductors_upper_and_lower_faces_from_the_field_in_its_middle_eV": [0.64, 0.93], "k_mesh": [6, 2, 1], "largest_force_eV_per_angstrom": 0.095, "relaxation_settled": true, "thickest_mixed_layer_angstrom": 0.0, "contact_atoms": 161, "contact_atoms_over_3.6_angstrom_from_the_semiconductors": 129, "structure_from_the_learned_potential": {"lattice_angstrom": [[0.0, 5.714, 0.0], [-20.01, 0.0, 0.0], [-0.681, 0.783, 47.285]], "species": ["Pt", "Pt", "Pt", "Pt", "Pt", "Pt", "Si", "Si", "Si", "Si", "Si", "Si", "Si", "Si", "Si", "Si", "Si", "Si", "Pt", "Pt", "Pt", "Pt", "Pt", "Pt", "Pt", "Pt", "Pt", "Pt", "Pt", "Pt", "P", "In", "In", "In", "In", "In", "P", "P", "P", "P", "P", "P", "P", "P", "P", "Ga", "P", "Ga", "Ga", "Ga", "Ga", "In", "In", "In", "In", "In", "P", "P", "P", "P", "P", "Ga", "P", "Ga", "P", "Ga", "P", "Ga", "P", "Ga", "P", "P", "In", "P", "In", "P", "In", "P", "In", "P", "In", "Ga", "P", "Ga", "P", "Ga", "P", "Ga", "P", "Ga", "P", "P", "In", "P", "In", "P", "In", "P", "In", "P", "In", "Ga", "P", "Ga", "P", "Ga", "P", "Ga", "P", "Ga", "P", "P", "In", "P", "In", "P", "In", "P", "In", "P", "In", "Ga", "P", "Ga", "P", "Ga", "P", "Ga", "P", "Ga", "P", "P", "P", "P", "P", "P", "In", "In", "In", "In", "In", "Ga", "Ga", "Ga", "P", "P", "Ga", "Ga", "P", "P", "P", "P", "P", "P", "P", "P", "In", "In", "In", "In", "In", "Si", "Si", "Si", "Si", "Si", "Pt", "Pt", "Pt", "Pt", "Pt", "Pt", "Pt", "Pt", "Pt", "Pt", "Pt", "Pt", "Si", "Si", "Si", "Si", "Si", "Si", "Si", "Si", "Si", "Si", "Si", "Si", "Pt", "Pt", "Pt", "Pt", "Pt", "Pt", "Mo", "Mo", "Mo", "Mo", "Mo", "Mo", "Si", "Si", "Si", "Si", "Si", "Si", "Si", "Si", "Si", "Si", "Si", "Si", "Mo", "Mo", "Mo", "Mo", "Mo", "Mo", "Pt", "Pt", "Pt", "Pt", "Pt", "Pt", "Si", "Si", "Si", "Si", "Si", "Si", "Si", "Si", "Si", "Si", "Si", "Si", "Pt", "Pt", "Pt", "Pt", "Pt", "Pt", "Pt", "Pt", "Pt", "Pt", "Pt", "Pt", "Si", "Si", "Si", "Si", "Si", "Si", "Si", "Si", "Si", "Si", "Si", "Si", "Pt", "Pt", "Pt", "Pt", "Pt", "Pt", "Mo", "Mo", "Mo", "Mo", "Mo", "Mo", "Si", "Si", "Si", "Si", "Si", "Si", "Si", "Si", "Si", "Si", "Si", "Si", "Mo", "Mo", "Mo", "Mo", "Mo", "Mo"], "cartesian_positions_angstrom": [[-7.975, 3.203, -16.916], [-11.242, 3.218, -16.823], [-4.772, 3.22, -16.823], [-1.284, 3.277, -16.643], [-14.695, 3.277, -16.642], [-18.01, 3.279, -16.562], [-9.665, 1.39, -16.098], [-6.32, 1.379, -16.095], [-16.281, 1.494, -15.92], [-19.718, 1.486, -15.922], [-3.049, 1.42, -15.963], [-12.941, 1.412, -15.962], [-7.994, 5.082, -15.413], [-4.718, 5.104, -15.306], [-11.267, 5.101, -15.303], [-18.0, 5.206, -15.136], [-1.47, 5.134, -15.1], [-14.523, 5.136, -15.099], [-12.801, 3.298, -14.46], [-3.193, 3.301, -14.463], [-6.432, 3.247, -14.488], [-9.561, 3.252, -14.499], [-19.765, 3.353, -14.124], [-16.245, 3.355, -14.127], [-6.39, 0.308, -13.916], [-9.601, 0.317, -13.92], [-16.26, 0.443, -13.738], [-19.744, 0.443, -13.74], [-3.228, 0.356, -13.686], [-12.761, 0.353, -13.686], [-8.001, 3.15, -12.706], [-14.39, 2.263, -12.403], [-1.604, 2.265, -12.399], [-18.001, 2.078, -12.369], [-5.035, 2.304, -12.358], [-10.953, 2.304, -12.362], [-7.996, 5.284, -12.271], [-16.832, 4.64, -11.992], [-19.181, 4.64, -11.991], [-3.352, 4.368, -11.956], [-12.636, 4.361, -11.959], [-5.828, 1.336, -10.074], [-10.167, 1.334, -10.073], [-1.855, 1.258, -10.049], [-14.143, 1.26, -10.051], [-8.0, 5.906, -10.008], [-18.004, 1.36, -9.932], [-3.876, 5.637, -9.956], [-12.127, 5.637, -9.959], [-19.907, 5.675, -9.871], [-16.102, 5.674, -9.873], [-10.033, 2.865, -8.057], [-5.969, 2.866, -8.056], [-1.969, 2.807, -8.046], [-14.031, 2.807, -8.046], [-18.006, 2.892, -7.949], [-8.001, 4.435, -8.075], [-3.947, 4.374, -7.96], [-12.054, 4.375, -7.962], [0.002, 4.375, -7.938], [-16.003, 4.374, -7.938], [-16.008, 0.0, -6.003], [-18.009, 1.308, -6.003], [-12.006, 0.0, -6.003], [-14.007, 1.308, -6.003], [-8.004, 0.0, -6.003], [-10.005, 1.308, -6.003], [-4.002, 0.0, -6.003], [-6.003, 1.308, -6.003], [0.0, 0.0, -6.003], [-2.001, 1.308, -6.003], [-16.008, 4.406, -4.002], [-18.009, 2.857, -4.002], [-12.006, 4.406, -4.002], [-14.007, 2.857, -4.002], [-8.004, 4.406, -4.002], [-10.005, 2.857, -4.002], [-4.002, 4.406, -4.002], [-6.003, 2.857, -4.002], [0.0, 4.406, -4.002], [-2.001, 2.857, -4.002], [-16.008, 0.0, -2.001], [-18.009, 1.308, -2.001], [-12.006, 0.0, -2.001], [-14.007, 1.308, -2.001], [-8.004, 0.0, -2.001], [-10.005, 1.308, -2.001], [-4.002, 0.0, -2.001], [-6.003, 1.308, -2.001], [0.0, 0.0, -2.001], [-2.001, 1.308, -2.001], [-16.008, 4.406, 0.0], [-18.009, 2.857, 0.0], [-12.006, 4.406, 0.0], [-14.007, 2.857, 0.0], [-8.004, 4.406, 0.0], [-10.005, 2.857, 0.0], [-4.002, 4.406, 0.0], [-6.003, 2.857, 0.0], [0.0, 4.406, 0.0], [-2.001, 2.857, 0.0], [-16.008, 0.0, 2.001], [-18.009, 1.308, 2.001], [-12.006, 0.0, 2.001], [-14.007, 1.308, 2.001], [-8.004, 0.0, 2.001], [-10.005, 1.308, 2.001], [-4.002, 0.0, 2.001], [-6.003, 1.308, 2.001], [0.0, 0.0, 2.001], [-2.001, 1.308, 2.001], [-16.008, 4.406, 4.002], [-18.009, 2.857, 4.002], [-12.006, 4.406, 4.002], [-14.007, 2.857, 4.002], [-8.004, 4.406, 4.002], [-10.005, 2.857, 4.002], [-4.002, 4.406, 4.002], [-6.003, 2.857, 4.002], [0.0, 4.406, 4.002], [-2.001, 2.857, 4.002], [-16.008, 0.0, 6.003], [-18.009, 1.308, 6.003], [-12.006, 0.0, 6.003], [-14.007, 1.308, 6.003], [-8.004, 0.0, 6.003], [-10.005, 1.308, 6.003], [-4.002, 0.0, 6.003], [-6.003, 1.308, 6.003], [0.0, 0.0, 6.003], [-2.001, 1.308, 6.003], [-12.008, 4.38, 7.919], [-7.986, 4.361, 7.94], [-16.031, 4.36, 7.94], [-0.035, 4.405, 8.036], [-3.973, 4.406, 8.037], [-10.002, 2.86, 7.991], [-14.014, 2.859, 7.99], [-5.967, 2.845, 8.019], [-18.051, 2.845, 8.018], [-2.006, 2.795, 8.13], [-12.012, 5.751, 9.81], [-8.009, 5.69, 9.863], [-16.014, 5.688, 9.864], [-14.026, 1.283, 9.963], [-9.997, 1.285, 9.965], [-3.977, 5.682, 10.057], [-0.04, 5.679, 10.057], [-6.025, 1.256, 10.006], [-17.999, 1.251, 10.002], [-2.007, 1.311, 10.319], [-12.006, 4.3, 11.642], [-8.215, 4.447, 11.887], [-15.798, 4.444, 11.89], [-4.196, 4.259, 11.977], [-19.825, 4.255, 11.971], [-10.104, 2.68, 12.083], [-13.908, 2.677, 12.08], [-6.205, 2.671, 12.101], [-17.816, 2.67, 12.091], [-2.007, 1.857, 12.931], [-8.583, 0.257, 13.6], [-15.433, 0.264, 13.597], [-12.009, 5.247, 13.666], [-5.098, 5.44, 13.639], [-18.921, 5.438, 13.632], [-3.401, 3.959, 14.352], [-0.612, 3.96, 14.348], [-16.855, 4.208, 14.48], [-7.165, 4.207, 14.498], [-10.567, 1.338, 14.403], [-13.451, 1.339, 14.402], [-13.982, 4.178, 14.702], [-10.039, 4.178, 14.705], [-6.592, 1.363, 14.428], [-17.432, 1.363, 14.419], [-0.296, 1.147, 15.011], [-3.71, 1.147, 15.017], [-12.01, 3.148, 15.7], [-5.245, 3.094, 15.734], [-18.771, 3.093, 15.726], [-8.574, 2.459, 15.519], [-15.448, 2.46, 15.516], [-2.003, 3.056, 16.021], [-3.643, 5.057, 16.64], [-0.358, 5.056, 16.633], [-17.026, 5.035, 16.685], [-6.99, 5.038, 16.702], [-13.705, 5.24, 16.778], [-10.318, 5.231, 16.785], [-1.997, 1.137, 17.368], [-5.478, 1.195, 17.324], [-8.556, 1.136, 17.43], [-12.012, 1.232, 17.226], [-15.474, 1.135, 17.426], [-18.537, 1.191, 17.317], [-1.996, 4.002, 18.34], [-5.307, 4.029, 18.284], [-8.673, 4.032, 18.331], [-12.018, 4.044, 18.28], [-15.356, 4.029, 18.316], [-18.706, 4.027, 18.273], [-0.291, 2.144, 18.706], [-3.701, 2.146, 18.703], [-6.983, 2.27, 18.863], [-10.332, 2.191, 18.71], [-13.703, 2.189, 18.705], [-17.041, 2.272, 18.864], [-0.32, 5.036, 19.889], [-3.662, 5.036, 19.89], [-7.002, 5.072, 19.844], [-10.35, 5.045, 19.874], [-13.698, 5.049, 19.865], [-17.014, 5.076, 19.828], [-1.994, 1.17, 20.305], [-5.32, 1.17, 20.34], [-8.684, 1.187, 20.354], [-12.023, 1.184, 20.29], [-15.352, 1.193, 20.36], [-18.686, 1.172, 20.35], [-1.985, 4.031, 21.3], [-5.34, 4.037, 21.273], [-8.662, 4.043, 21.27], [-12.036, 4.044, 21.275], [-15.379, 4.046, 21.281], [-18.652, 4.04, 21.287], [-0.334, 2.208, 21.963], [-3.648, 2.206, 21.952], [-6.998, 2.195, 21.955], [-10.358, 2.215, 21.936], [-13.685, 2.216, 21.949], [-17.018, 2.204, 21.985], [-1.986, 5.958, 22.751], [-5.312, 5.951, 22.765], [-8.684, 5.961, 22.757], [-12.032, 5.962, 22.741], [-15.368, 5.962, 22.768], [-18.679, 5.952, 22.778], [-0.319, 4.005, 23.684], [-3.648, 4.008, 23.659], [-6.993, 4.006, 23.634], [-10.361, 4.012, 23.626], [-13.718, 4.01, 23.658], [-17.026, 4.014, 23.69], [-0.331, 1.147, 24.265], [-3.633, 1.152, 24.262], [-6.993, 1.149, 24.242], [-10.373, 1.158, 24.243], [-13.699, 1.152, 24.246], [-17.03, 1.155, 24.296], [-1.987, 3.096, 25.182], [-5.318, 3.1, 25.14], [-8.681, 3.098, 25.108], [-12.034, 3.103, 25.137], [-15.366, 3.1, 25.187], [-18.678, 3.093, 25.203], [-0.318, 5.049, 25.998], [-3.626, 5.07, 25.972], [-6.983, 5.05, 25.926], [-10.37, 5.067, 25.926], [-13.718, 5.052, 25.967], [-17.032, 5.078, 26.01], [-1.93, 1.184, 26.664], [-5.307, 1.174, 26.603], [-8.668, 1.172, 26.582], [-12.085, 1.179, 26.611], [-15.353, 1.184, 26.659], [-18.723, 1.186, 26.693], [-1.986, 4.038, 27.633], [-5.305, 4.026, 27.561], [-8.682, 4.019, 27.499], [-12.038, 4.032, 27.566], [-15.374, 4.037, 27.633], [-18.678, 4.033, 27.653], [-0.335, 2.218, 28.158], [-3.636, 2.18, 28.028], [-6.989, 2.204, 27.978], [-10.368, 2.185, 27.955], [-13.71, 2.211, 28.076], [-17.022, 2.181, 28.095], [-0.321, 5.075, 29.244], [-3.657, 5.015, 29.215], [-7.009, 5.089, 29.019], [-10.336, 5.071, 29.048], [-13.699, 5.032, 29.199], [-17.031, 5.06, 29.259], [-2.034, 1.186, 29.677], [-5.329, 1.161, 29.55], [-8.68, 1.169, 29.506], [-12.015, 1.158, 29.557], [-15.333, 1.188, 29.674], [-18.675, 1.212, 29.716]]}, "structure_relaxed_in_r2scan": {"lattice_angstrom": [[0.0, 5.714, 0.0], [-20.01, 0.0, 0.0], [-0.672, 0.811, 47.325]], "species": ["Pt", "Pt", "Pt", "Pt", "Pt", "Pt", "Si", "Si", "Si", "Si", "Si", "Si", "Si", "Si", "Si", "Si", "Si", "Si", "Pt", "Pt", "Pt", "Pt", "Pt", "Pt", "Pt", "Pt", "Pt", "Pt", "Pt", "Pt", "P", "In", "In", "In", "In", "In", "P", "P", "P", "P", "P", "P", "P", "P", "P", "Ga", "P", "Ga", "Ga", "Ga", "Ga", "In", "In", "In", "In", "In", "P", "P", "P", "P", "P", "Ga", "P", "Ga", "P", "Ga", "P", "Ga", "P", "Ga", "P", "P", "In", "P", "In", "P", "In", "P", "In", "P", "In", "Ga", "P", "Ga", "P", "Ga", "P", "Ga", "P", "Ga", "P", "P", "In", "P", "In", "P", "In", "P", "In", "P", "In", "Ga", "P", "Ga", "P", "Ga", "P", "Ga", "P", "Ga", "P", "P", "In", "P", "In", "P", "In", "P", "In", "P", "In", "Ga", "P", "Ga", "P", "Ga", "P", "Ga", "P", "Ga", "P", "P", "P", "P", "P", "P", "In", "In", "In", "In", "In", "Ga", "Ga", "Ga", "P", "P", "Ga", "Ga", "P", "P", "P", "P", "P", "P", "P", "P", "In", "In", "In", "In", "In", "Si", "Si", "Si", "Si", "Si", "Pt", "Pt", "Pt", "Pt", "Pt", "Pt", "Pt", "Pt", "Pt", "Pt", "Pt", "Pt", "Si", "Si", "Si", "Si", "Si", "Si", "Si", "Si", "Si", "Si", "Si", "Si", "Pt", "Pt", "Pt", "Pt", "Pt", "Pt", "Mo", "Mo", "Mo", "Mo", "Mo", "Mo", "Si", "Si", "Si", "Si", "Si", "Si", "Si", "Si", "Si", "Si", "Si", "Si", "Mo", "Mo", "Mo", "Mo", "Mo", "Mo", "Pt", "Pt", "Pt", "Pt", "Pt", "Pt", "Si", "Si", "Si", "Si", "Si", "Si", "Si", "Si", "Si", "Si", "Si", "Si", "Pt", "Pt", "Pt", "Pt", "Pt", "Pt", "Pt", "Pt", "Pt", "Pt", "Pt", "Pt", "Si", "Si", "Si", "Si", "Si", "Si", "Si", "Si", "Si", "Si", "Si", "Si", "Pt", "Pt", "Pt", "Pt", "Pt", "Pt", "Mo", "Mo", "Mo", "Mo", "Mo", "Mo", "Si", "Si", "Si", "Si", "Si", "Si", "Si", "Si", "Si", "Si", "Si", "Si", "Mo", "Mo", "Mo", "Mo", "Mo", "Mo"], "cartesian_positions_angstrom": [[-8.002, 3.198, -16.924], [-11.269, 3.218, -16.834], [-4.738, 3.218, -16.829], [-1.35, 3.272, -16.62], [-14.653, 3.271, -16.622], [-18.009, 3.28, -16.574], [-9.675, 1.377, -16.138], [-6.331, 1.377, -16.137], [-16.289, 1.478, -15.957], [-19.726, 1.477, -15.957], [-3.072, 1.369, -16.015], [-12.935, 1.366, -16.016], [-8.004, 5.07, -15.43], [-4.79, 5.09, -15.324], [-11.215, 5.089, -15.326], [-18.005, 5.218, -15.164], [-1.471, 5.164, -15.174], [-14.53, 5.163, -15.173], [-12.744, 3.22, -14.434], [-3.26, 3.221, -14.427], [-6.478, 3.227, -14.484], [-9.533, 3.229, -14.487], [-19.718, 3.335, -14.061], [-16.295, 3.338, -14.061], [-6.43, 0.337, -13.963], [-9.578, 0.339, -13.964], [-16.223, 0.409, -13.808], [-19.788, 0.406, -13.809], [-3.222, 0.289, -13.767], [-12.78, 0.288, -13.766], [-8.005, 3.258, -12.656], [-14.363, 2.248, -12.425], [-1.635, 2.244, -12.426], [-18.006, 1.972, -12.398], [-5.117, 2.332, -12.319], [-10.888, 2.338, -12.314], [-8.005, 5.396, -12.249], [-16.86, 4.664, -12.028], [-19.149, 4.663, -12.028], [-3.341, 4.366, -11.971], [-12.652, 4.367, -11.966], [-5.823, 1.335, -10.041], [-10.184, 1.334, -10.039], [-1.863, 1.235, -10.07], [-14.146, 1.238, -10.069], [-8.004, 5.926, -9.989], [-18.009, 1.342, -9.944], [-3.884, 5.629, -9.954], [-12.126, 5.631, -9.952], [-19.906, 5.633, -9.9], [-16.111, 5.634, -9.899], [-10.038, 2.88, -8.041], [-5.97, 2.88, -8.042], [-1.97, 2.785, -8.061], [-14.037, 2.787, -8.06], [-18.009, 2.884, -7.963], [-8.004, 4.441, -8.072], [-3.938, 4.371, -7.961], [-12.069, 4.373, -7.96], [-0.006, 4.366, -7.941], [-16.002, 4.366, -7.94], [-16.008, 0.0, -6.003], [-18.009, 1.308, -6.003], [-12.006, 0.0, -6.003], [-14.007, 1.308, -6.003], [-8.004, 0.0, -6.003], [-10.005, 1.308, -6.003], [-4.002, 0.0, -6.003], [-6.003, 1.308, -6.003], [0.0, 0.0, -6.003], [-2.001, 1.308, -6.003], [-16.008, 4.406, -4.002], [-18.009, 2.857, -4.002], [-12.006, 4.406, -4.002], [-14.007, 2.857, -4.002], [-8.004, 4.406, -4.002], [-10.005, 2.857, -4.002], [-4.002, 4.406, -4.002], [-6.003, 2.857, -4.002], [0.0, 4.406, -4.002], [-2.001, 2.857, -4.002], [-16.008, 0.0, -2.001], [-18.009, 1.308, -2.001], [-12.006, 0.0, -2.001], [-14.007, 1.308, -2.001], [-8.004, 0.0, -2.001], [-10.005, 1.308, -2.001], [-4.002, 0.0, -2.001], [-6.003, 1.308, -2.001], [0.0, 0.0, -2.001], [-2.001, 1.308, -2.001], [-16.008, 4.406, 0.0], [-18.009, 2.857, 0.0], [-12.006, 4.406, 0.0], [-14.007, 2.857, 0.0], [-8.004, 4.406, 0.0], [-10.005, 2.857, 0.0], [-4.002, 4.406, 0.0], [-6.003, 2.857, 0.0], [0.0, 4.406, 0.0], [-2.001, 2.857, 0.0], [-16.008, 0.0, 2.001], [-18.009, 1.308, 2.001], [-12.006, 0.0, 2.001], [-14.007, 1.308, 2.001], [-8.004, 0.0, 2.001], [-10.005, 1.308, 2.001], [-4.002, 0.0, 2.001], [-6.003, 1.308, 2.001], [0.0, 0.0, 2.001], [-2.001, 1.308, 2.001], [-16.008, 4.406, 4.002], [-18.009, 2.857, 4.002], [-12.006, 4.406, 4.002], [-14.007, 2.857, 4.002], [-8.004, 4.406, 4.002], [-10.005, 2.857, 4.002], [-4.002, 4.406, 4.002], [-6.003, 2.857, 4.002], [0.0, 4.406, 4.002], [-2.001, 2.857, 4.002], [-16.008, 0.0, 6.003], [-18.009, 1.308, 6.003], [-12.006, 0.0, 6.003], [-14.007, 1.308, 6.003], [-8.004, 0.0, 6.003], [-10.005, 1.308, 6.003], [-4.002, 0.0, 6.003], [-6.003, 1.308, 6.003], [0.0, 0.0, 6.003], [-2.001, 1.308, 6.003], [-12.006, 4.379, 7.929], [-7.982, 4.356, 7.926], [-16.03, 4.354, 7.924], [-0.035, 4.418, 8.051], [-3.969, 4.419, 8.052], [-10.003, 2.859, 7.985], [-14.008, 2.859, 7.985], [-5.957, 2.849, 8.026], [-18.056, 2.849, 8.025], [-2.002, 2.795, 8.146], [-12.006, 5.723, 9.846], [-7.999, 5.68, 9.849], [-16.011, 5.681, 9.844], [-14.013, 1.272, 9.934], [-9.998, 1.272, 9.935], [-3.985, 5.688, 10.09], [-0.018, 5.687, 10.088], [-6.03, 1.271, 10.011], [-17.983, 1.268, 10.007], [-2.002, 1.319, 10.336], [-12.006, 4.268, 11.699], [-8.229, 4.478, 11.885], [-15.785, 4.476, 11.877], [-4.3, 4.287, 12.034], [-19.716, 4.283, 12.029], [-10.072, 2.646, 12.068], [-13.94, 2.648, 12.067], [-6.271, 2.636, 12.155], [-17.742, 2.636, 12.148], [-2.005, 1.936, 12.912], [-8.598, 0.292, 13.562], [-15.42, 0.283, 13.559], [-12.008, 5.281, 13.696], [-5.129, 5.524, 13.67], [-18.89, 5.525, 13.662], [-3.413, 4.039, 14.375], [-0.592, 4.04, 14.373], [-16.843, 4.247, 14.555], [-7.174, 4.253, 14.553], [-10.57, 1.382, 14.412], [-13.45, 1.378, 14.409], [-13.989, 4.252, 14.698], [-10.028, 4.257, 14.698], [-6.659, 1.389, 14.536], [-17.356, 1.385, 14.527], [-0.348, 1.19, 14.957], [-3.657, 1.189, 14.959], [-12.009, 3.178, 15.674], [-5.234, 3.144, 15.719], [-18.783, 3.142, 15.716], [-8.631, 2.518, 15.521], [-15.386, 2.511, 15.516], [-2.001, 3.097, 16.008], [-3.635, 5.094, 16.646], [-0.367, 5.093, 16.643], [-17.031, 5.127, 16.735], [-6.989, 5.13, 16.74], [-13.673, 5.185, 16.809], [-10.358, 5.179, 16.812], [-1.996, 1.183, 17.37], [-5.371, 1.237, 17.305], [-8.659, 1.163, 17.388], [-12.013, 1.253, 17.223], [-15.376, 1.165, 17.388], [-18.641, 1.239, 17.306], [-1.998, 4.054, 18.355], [-5.317, 4.072, 18.294], [-8.676, 4.058, 18.374], [-12.018, 4.071, 18.358], [-15.353, 4.059, 18.372], [-18.695, 4.074, 18.293], [-0.316, 2.205, 18.73], [-3.679, 2.203, 18.723], [-6.995, 2.238, 18.744], [-10.349, 2.223, 18.72], [-13.686, 2.22, 18.717], [-17.028, 2.242, 18.756], [-0.321, 5.062, 19.897], [-3.666, 5.055, 19.902], [-7.004, 5.06, 19.891], [-10.345, 5.055, 19.927], [-13.701, 5.062, 19.919], [-17.017, 5.06, 19.897], [-1.995, 1.195, 20.308], [-5.33, 1.196, 20.298], [-8.675, 1.202, 20.323], [-12.021, 1.197, 20.29], [-15.358, 1.205, 20.336], [-18.678, 1.199, 20.314], [-1.984, 4.07, 21.325], [-5.329, 4.067, 21.304], [-8.664, 4.072, 21.324], [-12.035, 4.067, 21.329], [-15.37, 4.073, 21.34], [-18.678, 4.07, 21.321], [-0.333, 2.227, 21.947], [-3.655, 2.23, 21.93], [-6.995, 2.227, 21.922], [-10.354, 2.236, 21.917], [-13.691, 2.234, 21.935], [-17.026, 2.23, 21.96], [-1.984, 6.001, 22.749], [-5.315, 5.998, 22.735], [-8.673, 6.007, 22.745], [-12.033, 6.008, 22.734], [-15.37, 6.006, 22.762], [-18.683, 5.997, 22.755], [-0.318, 4.015, 23.749], [-3.631, 4.016, 23.71], [-6.984, 4.016, 23.678], [-10.363, 4.017, 23.678], [-13.72, 4.015, 23.721], [-17.035, 4.017, 23.753], [-0.324, 1.158, 24.232], [-3.65, 1.16, 24.211], [-6.984, 1.162, 24.196], [-10.363, 1.163, 24.193], [-13.698, 1.161, 24.213], [-17.035, 1.16, 24.239], [-1.984, 3.149, 25.223], [-5.315, 3.147, 25.161], [-8.674, 3.142, 25.126], [-12.032, 3.15, 25.165], [-15.37, 3.15, 25.228], [-18.682, 3.152, 25.255], [-0.316, 5.093, 26.055], [-3.63, 5.088, 26.007], [-6.983, 5.084, 25.957], [-10.365, 5.086, 25.956], [-13.72, 5.089, 26.011], [-17.036, 5.091, 26.057], [-1.969, 1.213, 26.635], [-5.304, 1.205, 26.577], [-8.674, 1.203, 26.546], [-12.045, 1.205, 26.577], [-15.382, 1.213, 26.636], [-18.682, 1.222, 26.672], [-1.984, 4.053, 27.669], [-5.315, 4.043, 27.581], [-8.675, 4.039, 27.529], [-12.032, 4.044, 27.581], [-15.369, 4.053, 27.672], [-18.68, 4.058, 27.715], [-0.33, 2.204, 28.119], [-3.646, 2.198, 28.041], [-6.995, 2.191, 27.966], [-10.354, 2.192, 27.965], [-13.704, 2.198, 28.04], [-17.022, 2.205, 28.12], [-0.339, 5.072, 29.313], [-3.66, 5.04, 29.219], [-7.002, 5.069, 29.075], [-10.346, 5.07, 29.076], [-13.689, 5.043, 29.216], [-17.013, 5.072, 29.316], [-2.031, 1.208, 29.654], [-5.34, 1.178, 29.542], [-8.675, 1.172, 29.512], [-12.008, 1.178, 29.54], [-15.321, 1.208, 29.653], [-18.68, 1.228, 29.714]]}}], "notes_on_the_results": {"notes": ["the search could add or remove atoms at the chemical potentials given, as if from a reservoir, and the interface energy includes what that gained; had the two crystals been their only source, with pure elements left over or the alloy's proportions shifted, the same cells would give 2.08 J/m², or less if those elements reacted in turn"]}, "run_times": ["structure search with the learned potential PET-MAD, 5 runs (155 to 292 atoms): 652 to 1,501 s each on 16 vCPUs (AMD EPYC, Intel Xeon).", "r²SCAN relaxation in our DFT code, 3 runs (234 to 292 atoms): 523 to 601 s each on 60 vCPUs (AMD EPYC, Intel Xeon).", "r²SCAN single point in our DFT code (237 atoms): 381 s on 60 vCPUs (AMD EPYC).", "r²SCAN single point in our DFT code, 2 runs (234 to 292 atoms): 167 to 428 s each on 60 vCPUs (AMD EPYC)."]}